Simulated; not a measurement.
{"formula": "Sr3MoN4", "space_group": "Pbca", "property": "band gap under pressure", "method": {"name": "r²SCAN, from cells of slightly less and more volume with the shape and atoms relaxed, at 0 K", "program": "dft", "known_error": "In our tests of r²SCAN on nine mostly stiff crystals without moments, the gap's dE/d ln V was on average 1.0 eV from the measured one and its dE/dP 7 meV per GPa, though a soft crystal's error per GPa can be many times that."}, "notes": ["The remaining notes are on the crystal's structure and ground state.", "The gap in r²SCAN is typically 20 to 30% too narrow, by our tests."], "structure": {"cell": {"a": 9.725, "b": 11.564, "c": 10.504}, "sites": [["Sr", "8c", 0.0271, 0.1032, 0.1254], ["Sr", "8c", 0.1337, 0.6449, 0.027], ["Sr", "8c", 0.1936, 0.116, 0.7119], ["Mo", "8c", 0.1905, 0.1123, 0.3996], ["N", "8c", 0.0583, 0.0074, 0.3422], ["N", "8c", 0.1115, 0.2237, 0.5033], ["N", "8c", 0.1877, 0.531, 0.5042], ["N", "8c", 0.2149, 0.6783, 0.2633]], "relaxed_in": "r²SCAN", "starting_structure": "a measured one from the Crystallography Open Database"}, "values": {"gap_slope_with_pressure_meV_per_GPa": 20.6, "gap_slope_with_log_volume_eV": -1.38, "least_direct_gap_slope_with_log_volume_eV": -1.37, "hydrostatic_bulk_modulus_GPa": 66.9}, "ground_state": {"method": "r²SCAN", "program": "dft", "energy_above_hull_meV_per_atom": 0, "band_gap_eV": 2.6, "magnetic_order": "none"}, "notes_on_the_results": {"notes": ["With 2% less and more volume (steps of 0.02 in ln V), and the shape and atoms relaxed, the pressure changes by +1.42 and −1.26 GPa, which is a bulk modulus of 66.9 GPa. Each 1% of volume changes a by 0.31%, b by 0.46% and c by 0.23%.", "The r²SCAN gap changes by +28 meV when squeezed and by −27 meV when stretched, so dE/d ln V is −1.38 eV and dE/dP is 20.6 meV per GPa.", "The gap stays direct, so the least direct gap has nearly the same slope."]}, "run_times": {"this_property": ["r²SCAN relaxation in a fixed cell, 8 runs (64 atoms, 36 k-points): from 62 s (4 steps) to 2.0 min (5 steps) on 16 vCPUs (Intel Xeon), summing to 12 min.", "r²SCAN single point with band energies, 3 runs (64 atoms, 8 k-points, bands at 65 k-points): 57 s to 1.9 min each on 16 vCPUs, summing to 3.9 min.", "Together these used 4.3 vCPU-hours."]}}